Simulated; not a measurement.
{"formula": "Y3CoAu", "space_group": "C2/m", "property": "altermagnetism and spin splitting", "method": {"name": "r²SCAN", "program": "dft", "known_error": "Its classing of a given order agreed with a second analysis for all 137 antiferromagnets in our tests, so it is as sure as the calculated order and structure."}, "notes": ["The values leave out spin–orbit coupling.", "The remaining notes are on the crystal's structure and ground state.", "r²SCAN puts the magnetic metals Cr, Fe and Co too low in energy beside many of their compounds, so one that has been made can seem unstable, most of all where that element is among its competing phases.", "r²SCAN can give a metal moments that are too large, or that the real one lacks, and can choose the wrong order."], "caution": "The crystal's structure or ground state is in some doubt; see the notes after the results.", "values": {"is_altermagnet": false, "largest_spin_moment_within_a_sphere_μB": 0.97}, "structure": {"cell": {"a": 10.069, "b": 6.351, "c": 8.438, "beta": 116.17}, "sites": [["Y", "4i", 0.0193, 0, 0.2215], ["Y", "4i", 0.2909, 0, 0.665], ["Y", "4i", 0.3199, 0, 0.1433], ["Co", "4g", 0, 0.3215, 0], ["Au", "4h", 0, 0.2741, 0.5]], "relaxed_in": "r²SCAN", "starting_structure": "a calculated one from the Alexandria database"}, "ground_state": {"method": "r²SCAN", "program": "dft", "energy_above_hull_meV_per_atom": 127, "magnetic_order": "antiferromagnetic", "kind_of_order_is_decided_in_this_method": false}, "notes_on_the_results": {"notes": ["In the calculated order, spins are parallel out to 4.08 Å, and opposed in all of the Co–Co pairs at 5.12 Å and in all at 5.95 Å. The real crystal's pattern can be another.", "It isn't an altermagnet, since a translation takes one spin's atoms to the other's, which makes the two spins' bands the same at every k-point. None of the orders that were searched is one.", "The remaining notes are on the crystal's structure and ground state.", "The magnetic order is undecided, since the lowest states are too close to rank with confidence."]}}